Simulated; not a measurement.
{"formula": "C15H13N3O5", "space_group": "P-1", "property": "Bader charges", "method": {"name": "r²SCAN+rVV10, with Bader's analysis of the density", "program": "our DFT code", "known_error": "In our tests on over 100 crystals, our DFT code's and VASP's mean charges of an element differed by 0.01 e in the median, and by about 0.3 e at most, in perchlorates, where our DFT code's match a calculation with all the electrons."}, "notes": ["Sites are numbered by element in the order of the structure's list, and are given only where an element's atoms differ by 0.05 e or more.", "A Bader charge is not an oxidation state: in a salt it's usually smaller, and in an alloy it also counts how the atoms share the space.", "Our own script averages the atoms' charges, and gives any maximum of the density on a bond between two like atoms of a non-metal or metalloid to those atoms."], "caution": "The crystal's structure or ground state is in some doubt; see the notes after the results.", "structure": {"cell": {"a": 7.47, "b": 8.79, "c": 10.76, "alpha": 86.59, "beta": 72.57, "gamma": 75.25}, "sites": [["C", "2i", 0.0307, 0.0391, 0.2462], ["C", "2i", 0.1035, 0.7859, 0.9099], ["C", "2i", 0.1062, 0.9203, 0.8305], ["C", "2i", 0.1669, 0.7418, 0.4532], ["C", "2i", 0.2336, 0.5927, 0.0612], ["C", "2i", 0.2372, 0.7376, 0.9817], ["C", "2i", 0.2464, 0.0033, 0.8235], ["C", "2i", 0.2986, 0.7039, 0.534], ["C", "2i", 0.3013, 0.5823, 0.6266], ["C", "2i", 0.3726, 0.8233, 0.9713], ["C", "2i", 0.3787, 0.9553, 0.8928], ["C", "2i", 0.4371, 0.5515, 0.696], ["C", "2i", 0.4381, 0.7885, 0.5154], ["C", "2i", 0.4293, 0.2395, 0.413], ["C", "2i", 0.4303, 0.3597, 0.3213], ["H", "2i", 0.0453, 0.17, 0.6866], ["H", "2i", 0.0799, 0.6618, 0.4478], ["H", "2i", 0.0952, 0.2556, 0.1438], ["H", "2i", 0.0972, 0.6065, 0.1392], ["H", "2i", 0.2561, 0.1041, 0.7614], ["H", "2i", 0.2427, 0.4922, 0.0022], ["H", "2i", 0.2407, 0.1497, 0.37], ["H", "2i", 0.3534, 0.5649, 0.1035], ["H", "2i", 0.3269, 0.3821, 0.2662], ["H", "2i", 0.4328, 0.4572, 0.7654], ["H", "2i", 0.4424, 0.8807, 0.4444], ["H", "2i", 0.48, 0.7831, 0.0232], ["H", "2i", 0.491, 0.0162, 0.8824], ["O", "2i", 0.0114, 0.5341, 0.6286], ["O", "2i", 0.0205, 0.303, 0.0823], ["O", "2i", 0.1376, 0.127, 0.2501], ["O", "2i", 0.2049, 0.3589, 0.7093], ["O", "2i", 0.3034, 0.1497, 0.4389], ["N", "2i", 0.0402, 0.9034, 0.3146], ["N", "2i", 0.1651, 0.4869, 0.656], ["N", "2i", 0.1607, 0.8706, 0.3896]], "relaxed_in": "r²SCAN+rVV10", "starting_structure": "a measured one from the Crystallography Open Database"}, "values": {"mean_charges_e": {"C": 0.23, "H": 0.19, "O": -0.94, "N": -0.44}, "charges_of_unlike_sites_e": {"C1": 1.42, "C2": 0.6, "C3": -0.01, "C4": 0.66, "C5": -0.02, "C6": 0.01, "C7": -0.03, "C8": 0.02, "C9": 0.29, "C10": -0.05, "C11": -0.01, "C12": 0.01, "C13": 0.02, "C14": 0.6, "C15": 0.01, "H1": 0.47, "H2": 0.14, "H3": 0.64, "H4": 0.07, "H5": 0.07, "H6": 0.04, "H7": 0.66, "H8": 0.0, "H9": 0.09, "H10": 0.09, "H11": 0.13, "H12": 0.04, "H13": 0.06, "O1": -0.52, "O2": -1.21, "O3": -1.23, "O4": -0.54, "O5": -1.22, "N1": -0.85, "N2": 0.29, "N3": -0.75}, "mean_basin_volumes_Å3": {"C": 9.3, "H": 5.2, "O": 15.8, "N": 11.2}}, "ground_state": {"method": "r²SCAN+rVV10", "program": "our DFT code", "energy_above_hull_meV_per_atom": 324, "magnetic_order": "none"}, "notes_on_the_results": {"notes": ["The remaining notes are on the crystal's structure and ground state.", "Its volume ends 7% smaller than in the measured structure from which it began. The calculation leaves out thermal and zero-point expansion.", "In our tests on crystals of molecules, so narrow a gap in r²SCAN+rVV10 was typically 25 to 40% narrower than HSE06's, which may itself be too narrow."]}, "run_times": {"this_property": ["Our DFT code, r²SCAN+rVV10 single point with Bader charges (72 atoms, 75 k-points): 75 s on 16 vCPUs (Intel Xeon)."]}}